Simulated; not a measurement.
{"formula": "RbBrF2", "space_group": "P6_3/mmc", "property": "relaxed structure and formation energy", "method": {"name": "r²SCAN", "program": "dft", "known_error": "On oxides and halides in our tests, it missed measured formation enthalpies by 0.07 eV per atom and volumes by 1% on average. Its competing phases and elements may have used any of our builds. Put on one zero, their energies agreed within 0.13 meV per atom in nine of ten, but about one magnetic run in fifty ended in another state."}, "notes": ["A learned potential took the relaxation's first steps, and DFT finished it. No distortion of lower symmetry was looked for, except any that an order of spins or orbitals brings, so the crystal may be unstable against one.", "The hull is built from a list of measured and predicted phases of these elements, in the same method. Most of those were relaxed by a learned potential and then loosely by DFT, which in a few left the potential's cell as it was.", "The formation energy is relative to bcc Rb, solid Br₂ and F₂ molecules.", "The gap of a halide in r²SCAN is typically 25 to 35% too narrow, by our tests."], "values": {"formation_energy_eV_per_atom": -1.87, "energy_above_hull_meV_per_atom": 0, "cohesive_energy_eV_per_atom": 2.83, "band_gap_eV": 3.41, "gap_is_direct": true, "least_direct_gap_eV": 3.41, "density_g_per_cm3": 3.13, "volume_Å3_per_atom": 27.01, "magnetic_order": "none", "dimensions_of_bonding": 3, "is_polar": false, "nearest_neighbours_Å": {"Br–F": 1.98, "Rb–F": 2.83}, "neighbours": {"Rb": "6 F at 2.83 Å", "Br": "2 F at 1.98 Å (180° apart)", "F": "1 Br at 1.98 Å and 3 Rb at 2.83 Å"}, "lowest_mixture_of_other_formulas": [{"formula": "RbBrF", "space_group": "I4/mmm", "share_of_atoms": 0.5, "formation_energy_eV_per_atom": -1.955, "structure_is_by_analogy": true}, {"formula": "RbBrF4", "space_group": "I4/mcm", "share_of_atoms": 0.5, "formation_energy_eV_per_atom": -1.739, "structure_is_from": "OQMD"}], "energy_above_that_mixture_meV_per_atom": -23}, "structure": {"cell": {"a": 4.61, "c": 11.743}, "sites": [["Rb", "2a", 0, 0, 0], ["Br", "2c", "1/3", "2/3", 0.25], ["F", "4f", "1/3", "2/3", 0.0817]], "relaxed_in": "r²SCAN", "before_relaxation": {"source": "a calculated one from the Alexandria database", "space_group": "P6_3/mmc", "cell": {"a": 4.607, "c": 12.401}, "sites": [["Rb", "2a", 0, 0, 0], ["Br", "2c", "1/3", "2/3", 0.25], ["F", "4f", "1/3", "2/3", 0.0885]]}}, "notes_on_the_results": {"notes": ["Another structure of this formula, one from our own calculations in space group C2/m, lies 5 meV per atom below the crystal, which counts as a tie, and its volume is about 4% smaller.", "No moments survive from a start with parallel spins.", "The band gap is direct, at Γ."]}, "run_times": {"relaxation_and_ground_state": ["The learned potential PET-MAD, first guess at the structure, which DFT may not use (8 atoms): 15 s on 4 vCPUs (Intel Xeon).", "r²SCAN single point, 2 runs (8 atoms): 10 s (50 k-points, spin-polarised) and 10 s (256 k-points) on 4 vCPUs (Intel Xeon).", "r²SCAN relaxation (8 atoms, 50 k-points, 5 steps): 11 s on 4 vCPUs (Intel Xeon).", "r²SCAN single point with band energies, 2 runs (8 atoms, 50 k-points): 11 s (bands at 45 k-points) and 12 s (bands at 3 k-points) on 4 vCPUs (Intel Xeon).", "Together these used 4.6 vCPU-minutes."]}}